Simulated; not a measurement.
{"formula": "BaZn(SeO4)2", "space_group": "R-3", "property": "dielectric response", "method": {"name": "r²SCAN perturbation theory, at 0 K", "program": "dft", "known_error": "In our tests against measurements, in r²SCAN, electronic permittivities of main-group and closed-shell compounds were typically 4% too high (65 crystals), and static ones under 20 were 4% off (85, mostly measured at room temperature)."}, "notes": ["The indices and the reflectance, at normal incidence, hold well below the gap and above the vibrations, and the polarisability is by Clausius and Mossotti's relation. A single permittivity is a mean over directions, and the single index and the reflectance follow from the mean electronic permittivity. The principal indices are listed lowest first, and the birefringence is their spread.", "Tensors have x along a and y in the plane of a and b, and a Born tensor is that of the atom at its site's listed position, with a row for each direction of the field. An element's sites are numbered in the structure's order.", "The listed frequencies are harmonic, at Γ and transverse, with each degenerate set given once. Stability away from Γ wasn't calculated.", "The remaining notes are on the crystal's structure and ground state.", "The gap in r²SCAN is typically 20 to 30% too narrow, by our tests."], "structure": {"cell": {"a": 5.031, "c": 22.607}, "sites": [["Ba", "3a", 0, 0, 0], ["Zn", "3b", 0, 0, 0.5], ["Se", "6c", 0, 0, 0.2415], ["O", "6c", 0, 0, 0.3146], ["O", "18f", 0.013, 0.3567, 0.8882]], "relaxed_in": "r²SCAN", "starting_structure": "a calculated one from the Alexandria database"}, "values": {"static_permittivity": 9.35, "electronic_permittivity": 3.15, "ionic_permittivity": 6.2, "refractive_index": 1.78, "principal_refractive_indices": [1.742, 1.791, 1.791], "birefringence": 0.05, "reflectance_below_the_gap": 0.078, "electronic_polarisability_Å3_per_formula_unit": 16.5, "static_permittivity_tensor": [[9.29, 0, 0], [0, 9.29, 0], [0, 0, 9.49]], "electronic_permittivity_tensor": [[3.21, 0, 0], [0, 3.21, 0], [0, 0, 3.03]], "born_charges_e": [{"site": "Ba", "mean": 2.7, "tensor": [[2.79, 0.08, 0], [-0.08, 2.79, 0], [0, 0, 2.51]]}, {"site": "Zn", "mean": 2.66, "tensor": [[2.67, -0.51, 0], [0.51, 2.67, 0], [0, 0, 2.62]]}, {"site": "Se", "mean": 3.39, "tensor": [[3.44, 0.32, 0], [-0.32, 3.44, 0], [0, 0, 3.3]]}, {"site": "O1", "mean": -1.53, "tensor": [[-1.32, -0.05, 0], [0.05, -1.32, 0], [0, 0, -1.94]]}, {"site": "O2", "mean": -1.51, "tensor": [[-1.56, -0.45, -0.41], [-0.41, -1.67, -0.17], [-0.41, -0.21, -1.31]]}], "infrared_active_frequencies_cm-1": [86, 93, 121, 174, 177, 268, 336, 386, 435, 831, 840, 853], "permittivity_that_each_adds": [1.17, 1.44, 0.63, 0.23, 1.46, 0.03, 0.1, 0.32, 0.42, 0.09, 0.04, 0.27], "other_optical_frequencies_cm-1": [117, 146, 186, 281, 358, 428, 434, 839, 840, 888], "highest_polar_longitudinal_frequency_cm-1": 911}, "ground_state": {"method": "r²SCAN", "program": "dft", "energy_above_hull_meV_per_atom": 23, "magnetic_order": "none"}, "notes_on_the_results": {"notes": ["Of the 6.20 that the ions add to the mean permittivity, 1.46 comes from the vibration at 177 cm⁻¹ (kinetic energy 62% Zn, 27% O and 10% Se), 1.44 from that at 93 cm⁻¹ (69% Ba, 16% O and 15% Se) and 1.17 from that at 86 cm⁻¹ (63% Ba, 17% O and 12% Zn). The polar vibrations' mean frequency, weighted by what each adds and taken over inverse squares, is 120 cm⁻¹.", "The lowest optical vibration's kinetic energy is 63% Ba, 17% O and 12% Zn, and the highest one's 78% O and 22% Se.", "The structure's symmetry forbids piezoelectricity."]}, "run_times": {"this_property": ["r²SCAN DFPT Γ-point phonons, permittivity and Born charges with their ground state (12 atoms, 64 k-points, further k-points of its own for the field's response): 19 s on 16 vCPUs (Intel Xeon)."]}}